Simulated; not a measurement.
{"formula": "SrVMnP2", "space_group": "I-4m2", "property": "band gap", "method": {"name": "HSE06, without phonons or spin–orbit coupling", "program": "dft", "known_error": "In our tests HSE06 and r²SCAN disagreed on which magnets are half-metals, as on Co₂MnSi and Co₂FeSi, and we have no test of one spin's gap against measurement."}, "notes": ["The run keeps the crystal's symmetry, so it could miss a gap that needs orbitals or charges to order.", "HSE06 exaggerates a metal's splitting of the spins, and can make a half-metal of one that really has no such gap, or no moments.", "The remaining notes are on the crystal's structure and ground state.", "r²SCAN can give a metal moments that are too large, or that the real one lacks, and can choose the wrong order."], "structure": {"cell": {"a": 3.917, "c": 12.556}, "sites": [["Sr", "2a", 0, 0, 0], ["V", "2c", 0, 0.5, 0.25], ["Mn", "2d", 0, 0.5, 0.75], ["P", "4e", 0, 0, 0.3612]], "relaxed_in": "r²SCAN", "starting_structure": "a calculated one from the Alexandria database"}, "values": {"band_gap_eV": 0.0, "gap_of_one_spin_eV": 1.17}, "ground_state": {"method": "r²SCAN", "program": "dft", "energy_above_hull_meV_per_atom": 32, "band_gap_eV": 0.0, "magnetic_order": "ferrimagnetic"}, "notes_on_the_results": {"notes": ["It is a half-metal in HSE06: the majority spin has a gap of 1.17 eV, with the Fermi level about 0.6 eV above the gap's lower edge.", "In r²SCAN it is a half-metal too."]}, "run_times": {"this_property": ["HSE06 single point with band energies (5 atoms, 147 k-points, bands at 6 k-points, spin-polarised): 26 s on 16 vCPUs (AMD EPYC).", "HSE06 single point (5 atoms, 147 k-points, spin-polarised): 18 s on 16 vCPUs (AMD EPYC).", "Together these used 12 vCPU-minutes."]}}